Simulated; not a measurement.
{"step": "CHCHC* → CHC* + CH*", "face": "NiSi₂(111)", "about": "Part of a network of reactions for the thermal atomic layer deposition of NiSi2 on itself. The slab was cut from the crystal at rev-vdW-DF2's lattice (a = 5.437 Å), and is 10.9 Å thick, with its lowest 50% of atoms held and Si outermost. In rev-vdW-DF2 it had the lowest surface energy of 18 endings of 9 low-index faces that aren't polar, each in its smallest cell, at chemical potentials midway between those of the film's equilibria with its two neighbouring solids. In rev-vdW-DF2's tests of this slab with Cl, CO and an adatom, a finer k-mesh than the energies' moved an energy of adsorption by up to 0.02 eV (2.5%), a wider cell (where the site was the same) by 0.009 eV (1.1%), and more held layers by 0.01 eV (1.2%), where the percentages are of those energies' mean size.", "method": "Plane-wave PAW DFT in our DFT code. rev-vdW-DF2 made the structures and vibrations, from starts that learned potentials proposed, and r²SCAN+rVV10, optB88-vdW and RPBE are single points on those structures. optB88-vdW is close kin to rev-vdW-DF2, so their agreement shows little, and RPBE has no dispersion, so it binds large fragments too weakly. A star marks what is adsorbed. Each fragment is alone in its cell on a clean face, where a film that grows is crowded and rough. Energies are electronic, with no zero-point energy unless they say so. The slab is Ni36Si72, with its lowest 54 atoms held, in a cell of 1.15 nm² by 27.5 Å, with a dipole correction. Its k-mesh is 2×2 shifted for structures and 3×3 shifted for energies, which are extrapolated from a Gaussian smearing of 0.2 eV. Each energy had a search for lower electronic states. rev-vdW-DF2's also tested for a magnet, and the other methods have spin only where it found one. Wavenumbers are with the slab held still, so by the reduced mass the stretch of a bond to one of its atoms is too low, by up to about half where that atom is much the lighter. Reactants and products are each at their lowest found, and apart, from runs that aren't among those timed here. Atoms count as bonded within 1.22 times the sum of their covalent radii plus 0.1 Å, and hollows of different stacking aren't told apart.", "search": "The learned potential PET-MAD began 18 scans and 40 guesses with the bonds half made, and refined the lowest, which it also tried at 24 other places. Another learned potential climbed from 32 copies of the lowest tops. DFT tried 3 of the lowest paths, and a lower one may exist. Moves between sites and conformers are taken to be faster than the step. One calculator jumped between all these structures, which is the likely cause of any warning on its trajectory's energy.", "known_errors": ["Against 15 barriers of small molecules on Ru, Rh, Ir and NiAl, derived from measurements (three are those of functionals that match molecular beams, one of them RPBE), the mean absolute error was 0.41 eV (46% of the mean size) in rev-vdW-DF2, 0.50 (55%) in r²SCAN+rVV10, 0.35 (39%) in optB88-vdW and 0.16 (18%) in RPBE. On average rev-vdW-DF2 put the 7 from the gas 0.56 eV (77%) too low, the 5 splittings on the surface 0.29 eV (31%) too low and the 3 recombinations 0.28 eV (22%) too high. In rev-vdW-DF2, 29 differences between them of over 0.2 eV (0.87 on average) were 58% off, and 86% had the right sign. So rev-vdW-DF2 missed our pass mark (0.2 eV and 25%, with differences under 50% off and 85% right in sign). RPBE met it. Trends between faces are barely tested. No measured case had a halogen, a precursor or a large ligand, or was on Mo or a silicide.", "A random 162 steps were searched again on PET-MAD alone, about three times as hard and from another seed. In rev-vdW-DF2 its top was over 0.1 eV lower (about 14% of a typical barrier) in 24, and that much higher in 11. Only 10 of the lower ones were converged saddles that lead to the products, and those were at most 0.5 eV lower.", "As a test of the program alone, VASP made r²SCAN+rVV10 single points on the same structures for 1099 steps of smaller fragments without spin. Its barriers differed from our DFT code's by a mean 0.004 eV (0.6% of their mean size), and by at most 0.03."], "outcome": "The top is a saddle that was converged on DFT's forces, with a negative curvature along its mode. DFT relaxations from its two sides gave the structures before and after it. Those could stop at 0.05 eV/Å, so either may be a shelf and no true minimum.", "top_above_the_reactants_eV": {"rev-vdW-DF2": 2.62, "r²SCAN+rVV10": 2.91, "optB88-vdW": 2.61, "RPBE": 2.71, "range": "0.30 eV, 11% of their mean size (0.30 eV without RPBE)"}, "reaction_energy_eV": {"rev-vdW-DF2": 1.53, "r²SCAN+rVV10": 1.66, "optB88-vdW": 1.5, "RPBE": 1.55, "range": "0.16 eV, 10% of their mean size (0.16 eV without RPBE)", "signs": "agree"}, "rates": {"about": "By transition-state theory, at kT/h over the highest in free energy of the top and the two sides, with no tunnelling, diffusion or count of equivalent paths. Where two fragments meet, a constant is per site, and is to be multiplied by both coverages. The adsorbate's atoms vibrate harmonically on a rigid slab, with imaginary modes and those under 50 cm⁻¹ raised to that, which understates the entropy of what is loosely bound.", "°C": [200, 300, 400], "forward": {"rev-vdW-DF2_zero_point_change_to_the_top_eV": -0.12, "rev-vdW-DF2_prefactor_over_the_top_at_300_°C_per_s": "5.9e+12", "log10_rate_constant_per_s": {"rev-vdW-DF2": [-14.0, -9.3, -5.9], "r²SCAN+rVV10": [-17.1, -11.8, -8.1], "optB88-vdW": [-13.9, -9.2, -5.9], "RPBE": [-14.9, -10.0, -6.6], "range": [3.2, 2.6, 2.2], "range_without_RPBE": [3.2, 2.6, 2.2]}}, "backward": {"rev-vdW-DF2_zero_point_change_to_the_top_eV": -0.03, "rev-vdW-DF2_prefactor_over_the_top_at_300_°C_per_s": "4.4e+12", "log10_rate_constant_per_s": {"rev-vdW-DF2": [1.3, 3.3, 4.7], "r²SCAN+rVV10": [-0.4, 1.9, 3.5], "optB88-vdW": [1.1, 3.1, 4.6], "RPBE": [0.6, 2.7, 4.2], "range": [1.7, 1.4, 1.2], "range_without_RPBE": [1.7, 1.4, 1.2]}}}, "in_rev-vdW-DF2": {"apart": {"CHCHC*": "C to 1 Ni and 2 Si; C to 1 Si", "CH*": "C to 1 Ni and 2 Si", "CHC*": "C to 1 Ni and 1 Si; C to 1 Si"}, "along_the_path": {"before": {"eV_against_the_top_on_the_structures_mesh": -0.85, "parting_C2–C4_Å": 1.57, "bonded": "C to 1 Ni and 2 Si; C to 1 Si; C to 1 Ni and 1 Si"}, "top": {"eV_against_the_top_on_the_structures_mesh": 0.0, "parting_C2–C4_Å": 2.31, "bonded": "C to 1 Ni and 2 Si (×2); C to 1 Si"}, "after": {"eV_against_the_top_on_the_structures_mesh": -1.23, "parting_C2–C4_Å": 4.03, "bonded": "C to 1 Ni and 2 Si (×2); C to 1 Si"}}, "at_the_top": {"bonds_to_the_slab_Å": {"C1–Si(s)": [1.9, 1.92], "C1–Ni(s)": [2.05], "C2–Si(s)": [1.93], "C4–Si(s)": [1.96, 1.98], "C4–Ni(s)": [2.19]}, "own_bonds_Å": {"C1–C2": 1.46, "C2–H3": 1.1, "C4–H5": 1.1}, "bader_charge_e": -3.2, "bader_charges_e": {"C1": -1.38, "C2": -0.6, "H3": 0.07, "C4": -1.33, "H5": 0.04}, "work_function_eV": {"clean": 4.74, "with_it": 4.5}, "d_band_centre_of_the_bonded_atoms_when_clean_eV": -2.67, "largest_move_of_a_slab_atom_Å": 0.47, "wavenumbers_cm-1": "342i 261 349 440 459 481 556 594 729 766 920 1043 1067 2953 2993", "structure_Å": "C1 0.00 0.00 0.94; C2 -0.85 -1.08 1.42; H3 -0.95 -1.36 2.48; C4 0.69 -2.78 1.07; H5 1.10 -3.02 2.07; Ni(s) -0.27 -0.30 -1.07; Si(s) 1.44 -1.11 0.36; Si(s) -0.27 1.74 0.17; Si(s) -2.13 -1.40 0.01; Ni(s) 1.65 -3.55 -0.74; Si(s) -0.30 -4.28 0.26"}}, "run_times": ["a search for a fragment's poses with the learned potential PET-MAD (113 atoms): 751 s on 16 vCPUs (AMD EPYC).", "a search for a step's saddles with the learned potential PET-MAD (113 atoms): 1,975 s on 16 vCPUs (AMD EPYC).", "rev-vdW-DF2 search for a saddle and its ends in our DFT code, with the learned potential PET-MAD choosing the steps, 2 runs (113 atoms): 382 to 649 s each on 16 vCPUs (AMD EPYC).", "rev-vdW-DF2 relaxation of a slab in our DFT code (108 atoms): 33 s on 16 vCPUs (AMD EPYC).", "rev-vdW-DF2 single point on a slab in our DFT code, with a search for lower electronic states, 3 runs (108 to 113 atoms): 26 to 448 s each on 16 vCPUs (AMD EPYC).", "r²SCAN+rVV10 single point on a slab in our DFT code, with a search for lower electronic states, 2 runs (108 to 113 atoms): 128 to 154 s each on 16 vCPUs (AMD EPYC).", "optB88-vdW single point on a slab in our DFT code, with a search for lower electronic states, 2 runs (108 to 113 atoms): 47 to 77 s each on 16 vCPUs (AMD EPYC).", "RPBE single point on a slab in our DFT code, with a search for lower electronic states, 2 runs (108 to 113 atoms): 45 to 69 s each on 16 vCPUs (AMD EPYC, Intel Xeon).", "searches for saddles and their ends with a learned potential, and not DFT (113 atoms): 23 s on one shared H100.", "rev-vdW-DF2 force constants of an adsorbate by finite differences in our DFT code (113 atoms): 577 s on 16 vCPUs (AMD EPYC)."]}